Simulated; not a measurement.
{"formula": "La2CuAu3Ge4", "space_group": "P-4m2", "property": "optical response and colour of a metal", "method": {"name": "r²SCAN", "program": "dft", "known_error": "In our tests on 21 metals, its reflectance near 633 nm missed the measured one by 4 percentage points in the median, but by 19 to 28 in copper, TiN and AuAl₂, and in an earlier test by 38 in VN."}, "notes": ["The spectrum is that of independent particles, without local fields or spin–orbit coupling. The free electrons' damping isn't calculated, but taken as 0.1 eV. The transitions between bands are smeared by 0.1 eV, and their lifetimes, which would smooth peaks and dips, are left out.", "A reflectance is a flat surface's at normal incidence, and the colour is that of its mirror reflection in daylight. They and ε are means over polarisations. The film is free-standing and has that mean ε, and the sunlight is AM1.5G. The sphere is far smaller than the wavelength, and a value for a range is a mean over photon energy.", "r²SCAN puts the filled d bands of Au too high, so any transitions from them begin too low, in a true metal by some tenths of an eV. r²SCAN misplaces the f levels of La, so the transitions from or to them are unreliable.", "The lowest plasmon is taken as the first energy at which ε₁ rises through zero with an ε₂ under 2, or under 5 if that zero is sharp. The strongest peak of energy loss can lie far higher. Over 8 eV ε₁ often grazes zero, so the plasmon can be many eV wide, and another zero could have counted. Its energy hasn't been tested against measurement."], "values": {"unscreened_plasma_energy_of_free_electrons_eV": 4.23, "least_unscreened_plasma_energy_over_polarisations_eV": 3.28, "polarisation_of_plasmon_and_onset": "across c", "lowest_plasmon_eV": 13.29, "interband_onset_eV": null, "reflectance_percent": {"450 nm": 52, "550 nm": 53, "633 nm": 53, "650 nm": 53}, "permittivity_at_633_nm": {"ε1": 0.97, "ε2": 20}, "interband_ε2": {"0.5 eV": 63, "0.75 eV": 34, "1 eV": 24, "1.25 eV": 19, "1.5 eV": 19, "2 eV": 20, "3 eV": 13, "5 eV": 7.2}, "colour_CIELAB": {"L*": 78, "a*": 0, "b*": 1, "C*": 1}, "sunlight_absorbed_by_an_opaque_piece_percent": 43, "daylight_through_a_10_nm_film_percent": 23, "width_of_hyperbolic_range_eV": 0.0, "absorption_of_a_small_sphere_in_water_um2_per_um3": {"400 to 700 nm": 15, "700 to 1350 nm": 6.5}, "mean_interband_ε2_from_800_to_2500_nm": 28}, "structure": {"cell": {"a": 4.41, "c": 10.511}, "sites": [["La", "2g", 0, 0.5, 0.2423], ["Cu", "1a", 0, 0, 0], ["Au", "1b", 0.5, 0.5, 0], ["Au", "2g", 0, 0.5, 0.6334], ["Ge", "1c", 0.5, 0.5, 0.5], ["Ge", "1d", 0, 0, 0.5], ["Ge", "2g", 0, 0.5, 0.8739]], "relaxed_in": "r²SCAN", "starting_structure": "a calculated one from the Alexandria database"}, "ground_state": {"method": "r²SCAN", "program": "dft", "energy_above_hull_meV_per_atom": 17, "magnetic_order": "none"}, "notes_on_the_results": {"notes": ["The free electrons' plasma energy is 4.23 eV (4.6 across c and 3.3 along c). The plasmon is given for light polarised across c, where the crystal conducts best. That polarisation's ε₁ first rises through zero at 1.52 eV, but with an ε₂ of 19 that is too damped to count as a plasmon. The lowest zero that is sharp, or has little loss, is the plasmon at 13.29 eV.", "For light polarised across c, the ε₂ of the transitions between bands is already over 1 at 0.3 eV, the lowest energy that is looked at, so no onset is given. A clear window, in which it stays under 1 just above the plasmon, is looked for only where the plasmon lies under 5 eV.", "The absorption of a small sphere of it in water has no strong, clear peak between 0.5 and 5 eV, but rises to 66 μm² per μm³ by 5 eV. The sphere's plasmon needs ε₁ near −3.5 and a small ε₂.", "From 2.19 eV to 3.60 eV, ε₁ is negative for one polarisation and positive for another, and that is the widest of several such stretches. But to count as hyperbolic it has to be larger in size than ε₂ in both, and no such range is 0.05 eV wide. Within that stretch it comes nearest at 3.52 eV, where ε is −2.1 + 11i across c and 0.59 + 12i along c."]}, "run_times": {"this_property": ["r²SCAN single point with independent-particle optics (10 atoms, 294 k-points, 147-point k-mesh for the optics, 161 bands, k·p interpolation between the k-points): 1.9 min on 4 vCPUs (AMD EPYC)."]}}